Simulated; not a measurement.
{"formula": "Pt2Sb", "space_group": "C2/m", "property": "plasma frequency and Fermi velocity", "method": {"name": "r²SCAN", "program": "The DFT code and BoltzTraP2 26.3.1", "known_error": "In our tests on 28 metals, its plasma frequencies missed the measured ones by 13% in the median and were mostly too high, most of all in the magnets Fe and FeSn, at 1.7 and 2.6 times the measured."}, "notes": ["BoltzTraP2 interpolated the bands from 3798 irreducible k-points. The sums over the Fermi surface are at 300 K, without spin–orbit coupling. The plasma frequency is Drude's, unscreened. All electrons are taken to have one mean free path λ, which isn't calculated. Correlations that make electrons heavier are left out."], "values": {"plasma_frequency_eV": 5.4, "rms_fermi_velocity_1e5_m_per_s": 6.56, "resistivity_times_mean_free_path_1e-16_ohm_m2": 12.3, "lowest_plasma_frequency_eV": 3.88, "highest_plasma_frequency_eV": 6.1, "resistivity_times_mean_free_path_along_best_axis_1e-16_ohm_m2": 9.87, "resistivity_times_mean_free_path_along_worst_axis_1e-16_ohm_m2": 20.3}, "structure": {"cell": {"a": 11.214, "b": 3.769, "c": 5.534, "beta": 109.11}, "sites": [["Pt", "4i", 0.0352, 0, 0.2681], ["Pt", "4i", 0.368, 0, 0.3217], ["Sb", "4i", 0.3177, 0, 0.8214]], "relaxed_in": "r²SCAN", "starting_structure": "a calculated one from the Alexandria database"}, "ground_state": {"method": "r²SCAN", "program": "dft", "energy_above_hull_meV_per_atom": 64, "magnetic_order": "none"}, "notes_on_the_results": {"notes": ["The plasma frequency is 6.10 eV at 9° from a, 5.93 along b and 3.88 at 9° from the normal to the ab plane, with a root mean square of 5.40. On their own k-mesh, these sums have 0.48 states per eV and atom at the Fermi level.", "The resistivity times λ is 9.87 × 10⁻¹⁶ Ω m² at 5° from the normal to the bc plane, 10.7 along b and 20.3 at 5° from c, with a harmonic mean of 12.3.", "The remaining notes are on the crystal's structure and ground state.", "Another structure of this formula, one built by analogy with a form of PtSnSb, in space group Aea2, lies 59 meV per atom below the crystal."]}, "run_times": {"this_property": ["r²SCAN single point with band energies (6 atoms, 432 k-points, bands at 195 k-points): 27 s on 4 vCPUs (Intel Xeon).", "r²SCAN single point with band energies, 8 runs (6 atoms, 432 k-points): from 9 s (bands at 320 k-points) to 20 s (bands at 1,266 k-points) on 16 vCPUs (Intel Xeon), summing to 1.8 min.", "BoltzTraP2, band interpolation and Boltzmann transport, 3 runs (6 atoms): from 11 s (4 bands, 195 irreducible k-points) to 15 s (6 bands, 1,405 irreducible k-points) on 4 vCPUs (Intel Xeon), summing to 39 s.", "BoltzTraP2, band interpolation and Boltzmann transport (6 atoms, 6 bands, 3,798 irreducible k-points): 39 s on 32 vCPUs (Intel Xeon).", "Together these used 53 vCPU-minutes."]}}